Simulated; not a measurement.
{"formula": "TlMgAlCl6", "space_group": "P312", "property": "refractive index and optical absorption", "method": {"name": "r²SCAN with spin–orbit coupling, by independent particles, with the shift that would give HSE06's gap without the coupling, and without excitons, local fields or phonons", "program": "dft", "known_error": "In our tests it missed 15 measured gaps of compounds of Tl, Pb or Bi by 0.4 eV on average, mostly too low, and eight refractive indices were 4% too high."}, "notes": ["Each transition is smeared by 0.1 eV, which limits how well an onset is placed.", "In our tests on five halides of Tl or Pb, HSE06's gap with the coupling was 0.4 to 1.0 eV narrower than the measured one.", "The remaining notes are on the crystal's structure and ground state.", "Without spin–orbit coupling, the gap in r²SCAN+rVV10 of a halide of Tl or Pb is typically about 10% too narrow.", "With spin–orbit coupling a gap in r²SCAN+rVV10 is usually too narrow, so it needn't be nearer the real one than the gap without."], "values": {"refractive_index_at_long_wavelengths": 1.78, "electronic_permittivity": 3.15, "refractive_index_at_589_nm": 1.81, "refractive_index_at_589_nm_by_polarisation": {"across c": 1.8, "along c": 1.83}, "birefringence_at_long_wavelengths": 0.032, "birefringence_at_589_nm": 0.036, "abbe_number": 33, "onset_of_direct_absorption_at_1_per_μm_eV": 4.94, "onset_above_band_gap_eV": 0.06, "onset_of_direct_absorption_at_10_per_μm_eV": 5.22, "direct_absorption_at_589_nm_per_μm": 0, "efficiency_of_an_ideal_solar_cell_0.5_μm_thick_by_direct_absorption_percent": 0.0}, "structure": {"cell": {"a": 6.27, "c": 7.025}, "sites": [["Tl", "1a", 0, 0, 0], ["Mg", "1d", "1/3", "2/3", 0.5], ["Al", "1f", "2/3", "1/3", 0.5], ["Cl", "6l", 0.3773, 0.0186, 0.6931]], "relaxed_in": "r²SCAN+rVV10", "starting_structure": "a calculated one from the Alexandria database"}, "ground_state": {"method": "r²SCAN+rVV10", "program": "dft", "energy_above_hull_meV_per_atom": 53, "magnetic_order": "none"}, "notes_on_the_results": {"notes": ["Every transition is moved up by 0.52 eV, which without the coupling would make the least direct gap 5.42 eV, as in HSE06. The coupling narrows r²SCAN's least direct gap by 0.54 eV, to 4.37 eV, which the shift makes 4.88 eV. It narrows r²SCAN's band gap by 0.52 eV, and the same change turns the 5.40 eV in HSE06 into 4.88 eV.", "The polarisations' onsets lie close together: their spread, from where one reaches 1 per μm to where all do, is 0.05 eV.", "Up to 12 eV, the mean ε₂, smoothed by 0.1 eV, has peaks of 1.7 at 5.5 eV, 2.7 at 7.6 eV and 5.6 at 10.9 eV.", "Without the coupling, by the same functional and shift, absorption would reach 1 per μm at 5.45 eV, which is 0.05 eV above its band gap of 5.40 eV; the spread between polarisations would be 0.18 eV; the index at 589 nm would be 1.80; the Abbe number would be 35.3; a film's efficiency would be 0.0%."]}, "run_times": {"this_property": ["r²SCAN single point, 2 runs (9 atoms): 10 s (4×4×4 k-mesh) and 17 s (192 k-points) on 4 vCPUs (Intel Xeon).", "r²SCAN single point with band energies, 3 runs (9 atoms, 4×4×4 k-mesh): from 20 s (bands at 24 k-points) to 24 s (bands at 39 k-points) on 4 vCPUs (Intel Xeon), summing to 66 s.", "HSE06 single point with band energies (9 atoms, 3×3×3 k-mesh, bands at 6 k-points): 13 s on 16 vCPUs (AMD EPYC).", "r²SCAN+SOC single point with band energies (9 atoms, 4×4×4 k-mesh, with a search for the band edges over many further k-points): 9 s on 16 vCPUs (Intel Xeon).", "r²SCAN+SOC single point with independent-particle optics (9 atoms, 96 k-points, 6,144-point k-mesh for the optics, 156 bands): 11 min on 16 vCPUs (Intel Xeon).", "r²SCAN single point with independent-particle optics (9 atoms, 96 k-points, 6,144-point k-mesh for the optics, 78 bands): 2.5 min on 16 vCPUs (Intel Xeon).", "r²SCAN single point with independent-particle optics (9 atoms, 81 k-points, 78 bands, k·p interpolation between the k-points): 58 s on 4 vCPUs (Intel Xeon).", "Together these used 4.0 vCPU-hours."]}}